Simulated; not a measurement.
{"formula": "RuRh2Pt", "space_group": "I4/mmm", "property": "relaxed structure and formation energy", "method": {"name": "r²SCAN", "program": "dft", "known_error": "On alloys and other crystals with few anions or none in our tests, it missed measured formation enthalpies by 0.05 eV per atom and volumes by 1.5% on average. Its competing phases and elements may have used any of our builds. Put on one zero, their energies agreed within 0.13 meV per atom in nine of ten, but about one magnetic run in fifty ended in another state."}, "notes": ["A learned potential took the relaxation's first steps, and DFT finished it. No distortion of lower symmetry was looked for, except any that an order of spins or orbitals brings, so the crystal may be unstable against one.", "The values with spin–orbit coupling rest on a further run, with no atom moved. All the others leave it out.", "The hull is built from a list of measured and predicted phases of these elements, in the same method. Most of those were relaxed by a learned potential and then loosely by DFT, which in a few left the potential's cell as it was.", "In our tests the cohesive energies of 22 transition metals missed by 0.4 eV per atom on average, and a compound carries its elements' errors in proportion.", "The states at the Fermi level are averaged over about 0.1 eV.", "The formation energy is relative to hcp Ru, fcc Rh and fcc Pt."], "values": {"formation_energy_eV_per_atom": -0.008, "energy_above_hull_meV_per_atom": 32, "cohesive_energy_eV_per_atom": 5.72, "band_gap_eV": 0.0, "states_at_fermi_level_per_eV_per_atom": 1.05, "unenhanced_sommerfeld_coefficient_mJ_per_K2_per_mol_of_atoms": 2.48, "density_g_per_cm3": 14.86, "volume_Å3_per_atom": 14.02, "magnetic_order": "none", "formation_energy_with_spin_orbit_eV_per_atom": -0.013, "band_gap_with_spin_orbit_eV": 0.0, "states_at_fermi_level_with_spin_orbit_per_eV_per_atom": 1.04, "dimensions_of_bonding": 3, "is_polar": false, "nearest_neighbours_Å": {"Rh–Rh": 2.7, "Ru–Pt": 2.7}, "neighbours": {"Ru": "4 Pt at 2.70 Å and 8 Rh at 2.71 Å [cuboctahedron]", "Rh": "4 Rh at 2.70 Å, 4 Ru at 2.71 Å and 4 Pt at 2.71 Å [cuboctahedron]", "Pt": "4 Ru at 2.70 Å and 8 Rh at 2.71 Å [cuboctahedron]"}, "shortest_distances_of_other_pairs_Å": {"Ru–Ru": 3.82, "Pt–Pt": 3.82}, "lowest_mixture_of_other_formulas": [{"formula": "Ru3Rh5Pt4", "space_group": "Pmm2", "share_of_atoms": 0.75, "formation_energy_eV_per_atom": -0.043, "structure_is_from": "our own calculations"}, {"formula": "RuRh8", "space_group": "I4/mmm", "share_of_atoms": 0.161, "formation_energy_eV_per_atom": -0.002, "structure_is_from": "Alexandria"}, {"formula": "RuRh", "space_group": "P-3m1", "share_of_atoms": 0.089, "formation_energy_eV_per_atom": -0.008, "structure_is_from": "Alexandria"}], "energy_above_that_mixture_meV_per_atom": 26}, "structure": {"cell": {"a": 3.822, "c": 7.68}, "sites": [["Ru", "2a", 0, 0, 0], ["Rh", "4d", 0, 0.5, 0.25], ["Pt", "2b", 0, 0, 0.5]], "relaxed_in": "r²SCAN", "before_relaxation": {"source": "a calculated one from the Alexandria database", "space_group": "I4/mmm", "cell": {"a": 3.858, "c": 7.76}, "sites": [["Ru", "2a", 0, 0, 0], ["Rh", "4d", 0, 0.5, 0.25], ["Pt", "2b", 0, 0, 0.5]]}}, "notes_on_the_results": {"notes": ["The crystal lies 32 meV per atom above another structure of this formula, one from our own calculations in space group P4/mmm. That structure has a formation energy of −0.040 eV per atom and 14.0 Å³ per atom, and is listed with 4 atoms in its primitive cell. On its own mesh of k-points, that structure's gap is zero in r²SCAN.", "No lower state came from starting with parallel or opposed spins."]}, "run_times": {"relaxation_and_ground_state": ["The learned potential PET-MAD, first guess at the structure, which DFT may not use (4 atoms): 13 s on 4 vCPUs (AMD EPYC).", "r²SCAN single point, 14 runs: from 5 s (4 atoms, 600 k-points, spin-polarised, light settings) to 38 s (8 atoms, 300 k-points, spin-polarised, light settings) on 4 vCPUs (Intel Xeon), summing to 3.4 min.", "r²SCAN relaxation (4 atoms, 800 k-points, 4 steps): 11 s on 4 vCPUs (Intel Xeon).", "r²SCAN relaxation (4 atoms, 3,456 k-points, 5 steps): 8 s on 16 vCPUs (Intel Xeon).", "r²SCAN single point with band energies (4 atoms, 800 k-points, bands at 301 k-points): 16 s on 4 vCPUs (Intel Xeon).", "r²SCAN single point with density of states (4 atoms, 15×15×15 k-mesh): 21 s on 4 vCPUs (Intel Xeon).", "r²SCAN+SOC single point with density of states (4 atoms, 15×15×15 k-mesh): 23 s on 16 vCPUs (Intel Xeon).", "Together these used 26 vCPU-minutes."]}}